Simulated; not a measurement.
{"formula": "ScNiPdSi3", "space_group": "I4/mmm", "property": "electric field gradients and quadrupole couplings", "method": {"name": "r²SCAN", "program": "our DFT code", "known_error": "In our tests on 74 crystals, 83 quadrupole couplings of various elements lay typically 10% from the measured ones, and within 25% four times in five, though small ones can be far off."}, "notes": ["The gradients are for atoms at rest. Vzz is the tensor's principal value of largest size. A coupling is the size of eQVzz/h, for the isotope's tabulated quadrupole moment Q (Stone, IAEA, INDC(NDS)-0833, 2021). A site's number counts its element's sites in the structure's order.", "The gradient at Pd is what is left of large parts that cancel. In our repeats of gradients over 0.3 × 10²¹ V/m² that passed our other checks, our DFT code's and VASP's sizes differed by over a quarter at 3 of 36 sites of Pd and 12 of 55 of Pt.", "The gradient at Ni is less sure than the known error says. In our repeats of gradients over 0.3 × 10²¹ V/m² that passed our other checks, our DFT code's and VASP's sizes differed by over a quarter at 17 of 48 sites of Ni and 12 of 44 of Ir, against 4% of all others."], "caution": "Some of these results are doubtful; see the notes after them.", "values": {"sites": {"Sc": {"Vzz_1e21_V_per_m2": 0.57, "asymmetry": 0.0, "Vzz_axis": "along c", "isotope": "45Sc", "quadrupole_coupling_size_MHz": 3.02, "highest_NQR_line_MHz": 0.646}, "Ni": {"Vzz_1e21_V_per_m2": -3.28, "asymmetry": 0.0, "isotope": "61Ni", "quadrupole_coupling_size_MHz": 12.8, "highest_NQR_line_MHz": 6.42}, "Pd": {"Vzz_1e21_V_per_m2": -1.14, "asymmetry": 0.0, "isotope": "105Pd", "quadrupole_coupling_size_MHz": 18.2, "highest_NQR_line_MHz": 5.45}, "Si1": {"Vzz_1e21_V_per_m2": -2.88, "asymmetry": 0.0}, "Si2": {"Vzz_1e21_V_per_m2": 4.97, "asymmetry": 0.3}}}, "structure": {"cell": {"a": 3.853, "c": 24.167}, "sites": [["Sc", "4e", 0, 0, 0.1442], ["Ni", "4e", 0, 0, 0.4042], ["Pd", "4d", 0, 0.5, 0.25], ["Si", "4e", 0, 0, 0.3131], ["Si", "8g", 0, 0.5, 0.0488]], "relaxed_in": "r²SCAN", "starting_structure": "a calculated one, made by putting other elements into a structure from the Materials Project or the Crystallography Open Database and relaxing it with the learned potential PET-OMat"}, "ground_state": {"method": "r²SCAN", "program": "our DFT code", "energy_above_hull_meV_per_atom": 3, "magnetic_order": "none"}, "notes_on_the_results": {"notes": ["At Ni, Pd, Si1 and Si2, a coarser mesh of k-points may change the gradient by up to a quarter, or by 0.04 × 10²¹ V/m² where it is small."]}, "run_times": {"this_property": ["Our DFT code, r²SCAN single point with electric field gradients (12 atoms, 1,152 k-points): 11 s on 16 vCPUs (AMD EPYC).", "Our DFT code, r²SCAN single point with electric field gradients (12 atoms, 484 k-points): 17 s on 4 vCPUs (AMD EPYC).", "Together these used 4.1 vCPU-minutes."]}}